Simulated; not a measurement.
{"title": "Diffusion of Y through NiSi₂, by Ni vacancies", "series": ["Guests in NiSi₂, on the Ni site", "Y in silicides, on a metal's site"], "method": "Plane-wave PAW DFT in our DFT code, in a neutral periodic cell of the ideal crystal, of fixed size, at 0 K, with no zero-point energy or spin–orbit coupling. The learned potential PET-MAD-S 1.6 proposed starting structures, and gives none of the values. r²SCAN relaxed them with quicker settings: a 2×2×2 k-mesh, a smearing of 0.2 eV, coarser grids, larger cores for a host's late metals, and plane waves that fade out around 390 eV. r²SCAN's energies are single points at those structures, on a 5×5×5 mesh (interpolated from a coarser one) with that cutoff at 510 eV and a search for lower electronic and magnetic states, and are extrapolated from a smearing of 0.1 eV to none. PBEsol, RPBE and optB86b-vdW gave single points on the coarse mesh, with spin only where r²SCAN has moments and with those structures stretched to each one's own lattice, and take r²SCAN's correction for the mesh.", "search": "The potential found 30 forms and tried 104 paths between them. r²SCAN then made 25 relaxations, screened the saddles that could matter by single points, and made 18 climbing-image elastic bands, from bent starts. No saddle's vibrations were calculated. The search allows one vacancy, within 6.9 Å of the guest, and at most one host atom on a wrong site, so it leaves out clusters of vacancies. This is diffusion through the perfect lattice, while in a real film grain boundaries are often much faster.", "definitions": "The migration barrier is the highest saddle of the lowest path found on which the guest can travel without end, over the defect's lowest form. The pair has to travel as a whole, so the vacancy must also get round the guest, or leave it and come back. A binding energy is positive where the two attract. The activation energies are the highest saddle over the lone guest on its site, with and without the cost of making the vacancy, and hold at low temperature while few guests are paired. But where a vacancy costs less than the binding energy, most guests on these sites are paired in equilibrium, so the one with equilibrium vacancies counts from the pair, and equals the migration barrier. Clusters aren't allowed for. A guest that prefers another sort of site has to pay that difference too. A removed host atom goes to a reservoir at either of two limits. Each is where the host meets that pure element (face-centred cubic Ni; diamond-cubic Si) or, if that comes first, where the other element's vacancies cost nothing. Each method has its own limits, which are named as in r²SCAN. These are outer bounds, which ignore antisites, the host's other compounds and any that the guest would form. A relaxation volume is by how much the defect would swell a free crystal, and directions are on the conventional cell's three axes.", "known_errors": "Against measurements, the main method's activation energies with equilibrium vacancies, taken at a pure element's chemical potential or midway between the two and not at these records' narrower limits, were 51% off on average (2.25 eV, and at worst 101% too high, for Mo in MoSi₂) for 10 cases in TiC, ZrC, NbC, NiAl, MoSi₂, TiSi₂, CoSi₂ and TiN, and 9 were too high. That misses our mark for the values. The other functionals erred alike. The cell's size and the search's limits explain a part. The rest, which wasn't tested, is probably that real samples are off stoichiometry, and diffuse by clusters of defects or along boundaries. So diffusion in a real film may be many decades faster. The barrier wasn't checked apart from the other terms. In tests, a final mesh 1.6 times as dense moved 9 barriers by 0.01 eV on average (0.4% of their size, and 0.03 eV at most), and 21 vacancies' formation energies by 0.03 eV on average (1.4% of their size, and 0.13 eV at most). Cells of twice the size moved 14 barriers by 0.09 eV on average (3.0% of their size, and 0.39 eV at most), and 12 vacancies' formation energies by 0.07 eV on average (2.3% of their size, and 0.29 eV at most). VASP in our DFT code's place moved 7 barriers by 0.01 eV on average (0.3% of their size, and 0.02 eV at most), and 4 vacancies' formation energies by 0.01 eV on average (0.3% of their size, and 0.02 eV at most). The search can miss a lower path or form. Of 53 routes that a test searched again, twice as hard and with other potentials, 4 ended with a saddle or a resting form over 0.1 eV lower, and 2 with one that much higher, by up to 23% of the barrier. Binding energies are less sure in proportion. The denser mesh moved 7 of them by 0.03 eV on average (9% of their size, and 0.06 eV at most), and the larger cells moved 10 by 0.04 eV (10%, and 0.14 eV at most).", "doubts": ["Some of these results are doubtful; see the notes after them."], "host": {"name": "NiSi₂", "structure": "fluorite", "space_group": "Fm-3m (225)", "r²SCAN lattice constants, Å": [5.386, 5.386, 5.386], "r²SCAN bulk modulus, GPa": 161, "supercell": "192 sites, at least 15.23 Å from their images", "formation energy, eV per atom": {"r²SCAN": -0.35, "PBEsol": -0.45, "RPBE": -0.31, "optB86b-vdW": -0.33}, "r²SCAN mean Bader charges, e": {"Ni": -0.97, "Si": 0.49}, "r²SCAN chemical potentials, in eV from the pure elements'": {"Ni-rich (where Si vacancies cost nothing)": {"Ni": -0.71, "Si": -0.17}, "Si-rich": {"Ni": -1.05, "Si": 0.0}}}, "values": {"migration barrier, eV": {"PBEsol": 3.3, "RPBE": 3.05, "optB86b-vdW": 3.06}, "vacancy's formation energy, eV": {"against pure Ni": {"r²SCAN": 2.5, "PBEsol": 2.41, "RPBE": 2.22, "optB86b-vdW": 2.18}, "Ni-rich (where Si vacancies cost nothing)": {"r²SCAN": 1.78, "PBEsol": 2.41, "RPBE": 2.22, "optB86b-vdW": 2.18}, "Si-rich": {"r²SCAN": 1.45, "PBEsol": 1.05, "RPBE": 1.28, "optB86b-vdW": 1.2}}, "activation energy with equilibrium vacancies, eV": {"Ni-rich (where Si vacancies cost nothing)": {"PBEsol": 3.3, "RPBE": 3.05, "optB86b-vdW": 3.06}, "Si-rich": {"PBEsol": 3.3, "RPBE": 3.05, "optB86b-vdW": 3.06}}, "the path's highest hop that moves the guest": {"in which": "an atom of Si moves 2.5 Å, an atom of Si moves 2.07 Å and the guest moves 1.0 Å", "its top over the lowest pair, eV": {"PBEsol": 3.18, "RPBE": 3.05, "optB86b-vdW": 3.05}}, "directions": "That barrier is for travel in all three dimensions."}, "rates": {"about": "Each is log₁₀ of a rate in s⁻¹, as ν exp(−E/kT) with that functional's energy. ν is 3.3 THz, the frequency in a sine-shaped well of the limiting hop's r²SCAN height, length and mass. That leaves out the entropy and the number of equivalent hops, which can add two or more decades, and an error of 0.1 eV is 0.75 decades at 400 °C.", "one pair's passages over the highest saddle": {"100 °C": {"r²SCAN": -36.3, "PBEsol": -32.1, "RPBE": -28.7, "optB86b-vdW": -28.8}, "400 °C": {"r²SCAN": -14.5, "PBEsol": -12.2, "RPBE": -10.3, "optB86b-vdW": -10.4}, "800 °C": {"r²SCAN": -4.5, "PBEsol": -3.0, "RPBE": -1.8, "optB86b-vdW": -1.8}}}, "the lowest form, in r²SCAN": {"form": "The guest lies off the sites, 0.8 Å from the nearest. Empty or shared sites: Si (0.8 Å from the guest), Ni (1.5 Å from the guest). An atom of Si (2.8 Å from the guest) stands on a site of Ni.", "guest's nearest atoms' distances, Å": {"Si": [2.63, 2.63, 2.64, 2.81, 3.04, 3.06, 3.06, 3.12, 3.15, 3.16], "Ni": [2.86, 2.86]}, "guest's Bader charge, e": 1.51, "guest's Bader volume, Å³": 14.0, "guest's moment, μB": 0.0, "relaxation volume, Å³": 17.2, "atoms around the guest (x y z from it, Å)": "Si -0.59 0.58 -2.50; Si -0.59 -2.50 0.58; Si 2.53 0.53 0.54; Si 0.95 1.87 1.87; Ni -1.91 -1.04 1.87; Ni -1.91 1.86 -1.04; Si -0.51 -2.13 -2.12; Si 2.14 0.52 -2.13; Si 2.14 -2.13 0.53; Si -3.06 0.43 0.43; Si -0.52 3.09 0.35; Si -0.52 0.35 3.09"}, "the highest saddle, in r²SCAN": {"on a hop in which": "an atom of Si moves 2.5 Å, an atom of Si moves 2.07 Å and the guest moves 1.0 Å", "guest's nearest atoms' distances, Å": {"Si": [2.61, 2.64, 2.66, 2.81, 2.91, 2.91, 2.95, 3.06, 3.13, 3.33, 3.36], "Ni": [2.75, 2.99]}, "guest's Bader charge, e": 1.44, "guest's Bader volume, Å³": 13.7, "guest's moment, μB": 0.0, "relaxation volume, Å³": 20.8, "atoms around the guest (x y z from it, Å)": "Si 0.89 0.82 2.31; Si -2.43 0.64 -0.83; Si 0.79 -2.41 -0.83; Ni -1.17 -0.88 -2.33; Si 2.53 1.22 -0.04; Si -2.06 0.60 1.96; Si 2.19 -0.64 -1.82; Si 0.69 -2.11 1.95; Ni -0.93 1.89 -2.12; Si -2.11 -2.12 -0.64; Si 0.59 3.00 -0.67; Si -1.92 -2.00 1.85; Si 0.56 0.50 -3.27"}, "path": {"about": "Energies here are r²SCAN's with the quicker settings, over form A, which is the lowest with the final ones. These hops can be repeated without end, and each round advances the guest by 1.9 Å along [1 0 1] on average.", "forms": {"A": {"energy, eV": 0.0, "form": "The guest lies off the sites, 0.8 Å from the nearest. Empty or shared sites: Si (0.8 Å from the guest), Ni (1.5 Å from the guest). An atom of Si (2.8 Å from the guest) stands on a site of Ni."}, "B": {"energy, eV": 2.09, "form": "The guest is on a site of Ni, 0.48 Å from its centre. Empty or shared sites: Si (2.0 Å from the guest), Si (2.0 Å from the guest), Ni (3.3 Å from the guest). An atom of Si (2.6 Å from the guest) lies off the sites, 2.3 Å from an atom of Si. An atom of Si (2.6 Å from the guest) lies off the sites, 2.3 Å from an atom of Si."}, "C": {"energy, eV": 2.01, "form": "The guest is on a site of Si, 0.69 Å from its centre. Empty or shared sites: Si (2.0 Å from the guest), Ni (2.0 Å from the guest), Ni (2.0 Å from the guest). An atom of Si (2.8 Å from the guest) lies off the sites, 2.3 Å from an atom of Si. An atom of Si (2.8 Å from the guest) lies off the sites, 2.3 Å from an atom of Si."}, "D": {"energy, eV": 2.69, "form": "The guest is on a site of Si, 0.65 Å from its centre. Empty or shared sites: Ni (1.7 Å from the guest), Ni (2.5 Å from the guest). An atom of Si (2.8 Å from the guest) stands on a site of Ni. An atom of Ni (3.1 Å from the guest) lies off the sites, 2.25 Å from an atom of Si."}, "E": {"energy, eV": 3.1, "form": "The guest lies off the sites, 0.75 Å from the nearest. Empty or shared sites: Si (0.8 Å from the guest), Ni (1.6 Å from the guest), Ni (2.6 Å from the guest). An atom of Si (2.8 Å from the guest) stands on a site of Ni. An atom of Ni (2.7 Å from the guest) lies off the sites, 2.18 Å from an atom of Si."}}, "hops": [{"from": "A", "to": "B", "in which": "an atom of Si moves 1.71 Å and the guest moves 1.17 Å", "top, eV": 2.13}, {"from": "B", "to": "A", "in which": "an atom of Si moves 1.71 Å and the guest moves 1.17 Å", "top, eV": 2.13}, {"from": "A", "to": "C", "in which": "an atom of Si moves 2.0 Å and an atom of Si moves 1.28 Å", "top, eV": 2.08}, {"from": "C", "to": "A", "in which": "an atom of Si moves 2.0 Å and an atom of Si moves 1.28 Å", "top, eV": 2.08}, {"from": "A", "to": "D", "in which": "an atom of Ni moves 2.81 Å", "top, eV": 3.56}, {"from": "D", "to": "E", "in which": "an atom of Si moves 2.5 Å, an atom of Si moves 2.07 Å and the guest moves 1.0 Å", "top, eV": 3.58}, {"from": "E", "to": "E", "in which": "the guest moves 1.1 Å", "top, eV": 3.14}, {"from": "E", "to": "D", "in which": "an atom of Si moves 2.5 Å, an atom of Si moves 2.07 Å and the guest moves 1.0 Å", "top, eV": 3.58}, {"from": "D", "to": "A", "in which": "an atom of Ni moves 2.81 Å", "top, eV": 3.56}]}, "notes_on_the_results": {"doubts": ["The host's atoms are arranged otherwise in the lowest pair than round the lone vacancy. The other methods take r²SCAN's choice for each, which may itself make their binding energies differ."]}, "run_times": ["r²SCAN relaxation of the perfect supercell, in our DFT code (192 atoms): 103 s on 16 vCPUs (AMD EPYC).", "r²SCAN single points at the full cutoff, on the fine mesh with a search for lower electronic states, and on the coarse mesh, in our DFT code, 6 runs (191 to 192 atoms): 61 to 70 s each on one H100.", "single points in PBEsol, RPBE, optB86b-vdW, in our DFT code, 4 runs (191 to 192 atoms): 13 to 31 s each on one H100.", "relaxations of a reference crystal or molecule in each functional, in our DFT code, 8 runs (1 to 8 atoms): 6 to 19 s each on 8 vCPUs (AMD EPYC).", "a search for forms and paths with the learned potential PET-MAD-S 1.6, which only proposes structures (191 atoms): 3,910 s on 16 vCPUs (AMD EPYC).", "a stretch of the search for the lowest path, which is many r²SCAN relaxations and elastic bands, in our DFT code (191 atoms): 600 s on one H100.", "a search for single sites' forms with the learned potential PET-MAD-S 1.6, which only proposes structures (192 atoms): 258 s on 4 vCPUs (AMD EPYC).", "r²SCAN relaxations of one site, in our DFT code, 2 runs (191 to 192 atoms): 213 to 513 s each on 8 vCPUs (AMD EPYC, AMD EPYC 9755).", "a search for single sites' forms with the learned potential PET-MAD-S 1.6, which only proposes structures (191 atoms): 350 s on 8 vCPUs (AMD EPYC)."]}